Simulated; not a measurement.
{"material": "amorphous SiO₂/largely crystalline HfO₂ with an oxide layer of 50% Mo and 50% Pm", "family": "dipole layers between amorphous silica and largely crystalline hafnia", "design": {"dopant": "Mo", "codopant": "Pm", "share": 50}, "added_cations_1e14_per_cm2": {"Mo": 3.63, "Pm": 3.63}, "method": "Learned potentials made this structure. NEP89 quenched the two films, and PET-MAD relaxed them, and then, with every mass set to 25 u, melted the middle of the stack at 5000 K, held it at 3200 K for 4.5 ps, cooled it to 1400 K in 9 ps and then to 100 K, and relaxed it. r²SCAN in our DFT code at 500 eV (PAW, Γ point, dipole correction) then relaxed it for up to 12 steps, towards 0.12 eV/Å. Atoms tagged 0 stayed where the potentials put them, and those tagged 2 moved as one body. The undoped stacks' and crystalline oxides' values were calculated beforehand in our DFT code, with the same PAW files. A threshold shift is the vacuum step of a blank, which is the same stack with a layer of HfO₂, less this stack's. The learned potential is poor for open 4f shells, so it melted La in place of Pm, and only the DFT relaxation tells the two apart. There Pm is trivalent, with its 4f electrons held in the core, so their levels are left out of the gap.", "check_against_measurements": "This method missed its check: for six elements, differences between mean shifts were 0.32 V off, where 0.25 was allowed and predicting no change gives 0.44. That supports a large change's direction, and not its size. The other quantities are unchecked. No measured shift was compared for Mo. No measured shift was compared for Pm.", "limits": "There is no silicon channel, gate metal or fixed charge, and the layer was put at the interface by hand. The potentials have no explicit long-range electrostatics. PET-MAD's energies favour large dipoles more than r²SCAN's do, so it probably exaggerates differences between layers. The slab's free faces can set its gap. The melt's height is fixed by an assumed volume for each oxide, which the added thickness mostly repeats.", "note": "This is one small glass. Its step scatters from glass to glass by 0.6 to 1.2 V, depending on the layer, so only the mean of many is a prediction. A state's shares are as our DFT code divides it among the atoms, and another division would give other shares.", "caution": "Some of these results are doubtful; see the notes after them.", "zero_of_the_shifts": "The blank only adds HfO₂ to HfO₂, which should shift nothing, yet its vacuum step lies 0.26 ± 0.05 V from that of the stack with no layer, for an unknown cause. So the zero of these shifts is unsure by about that much, and those from the blank were mostly more negative than the measured ones.", "threshold_shift_of_all_cells_V": {"mean": -0.366, "standard_error": 0.074, "cells": 124, "mean_from_the_stack_with_no_layer": -0.095}, "r2SCAN": {"vacuum_step_hafnia_less_silica_eV": -1.043, "slab_gap_eV": 1.984, "highest_filled_state_shares": {"Si": 0.0, "O": 0.94, "Hf": 0.03, "Pm": 0.01, "Mo": 0.01}, "lowest_empty_state_shares": {"Si": 0.03, "O": 0.37, "Hf": 0.0, "Pm": 0.0, "Mo": 0.61}, "threshold_shift_V": -0.436, "largest_force_left_eV_per_angstrom": 2.125, "dopants": {"Mo": {"effective_coordination_number": 4.13, "oxygen_bond_angstrom": 1.805, "share_of_its_oxygens_on_Si": 0.28, "share_of_its_oxygens_on_Hf": 0.22}, "Pm": {"effective_coordination_number": 4.99, "oxygen_bond_angstrom": 2.36, "share_of_its_oxygens_on_Si": 0.28, "share_of_its_oxygens_on_Hf": 0.5}}, "Si_O_Si_bridges": 41, "oxygens_on_one_Si": 13, "O_O_bonds": 0}, "structure_from_the_learned_potentials": {"cell_angstrom": [10.5, 10.5, 30.0], "elements": "Si O Si O O O O O O Si O O Si O O O Si O O O Si O O O Si O O O O O Si O Si Si Si Si Si Si O O O O O Si Si O O O Si O O Si O Si Si O O Si O Si O O O O Si O O O O O Si O O Hf O O O O O O O O Hf Hf O Hf O O Hf O O O O O O O O O Hf Hf Hf Hf Hf Hf Hf O Hf O O O O O Hf Hf Hf Hf O O O Hf O O O Hf O O O Hf O O O O O Hf Hf O O O O Hf O Hf O O O O O O Pm O O Pm O O O O Mo Mo O Pm O O O O O Mo O Pm Mo O", "tags": "00101001100001000111111100000101000011100011011011010110011001000110111021122122111211212121211222121211122111121121221122221122221212211212122111111111111111111111111111", "positions_angstrom": [[4.132, 8.754, 5.847], [2.688, 8.373, 5.145], [1.649, 5.846, 11.376], [7.721, 10.191, 6.208], [0.131, 9.468, 11.976], [3.812, 10.216, 6.455], [1.936, 1.716, 5.965], [4.152, 2.719, 10.139], [3.194, 9.299, 12.015], [5.612, 3.394, 6.559], [0.353, 2.418, 8.055], [10.269, 0.332, 6.561], [8.254, 7.881, 8.382], [9.517, 3.026, 10.211], [8.756, 3.938, 7.817], [3.432, 5.638, 8.265], [9.342, 2.672, 8.648], [1.617, 2.977, 10.145], [6.664, 6.307, 12.046], [6.709, 2.198, 10.388], [4.241, 8.207, 11.228], [5.646, 4.658, 10.464], [8.113, 0.272, 11.538], [1.399, 6.26, 9.832], [0.407, 1.832, 6.517], [3.043, 1.366, 8.234], [9.001, 9.326, 8.365], [4.945, 4.82, 6.135], [0.233, 7.231, 5.466], [8.236, 8.357, 12.266], [9.237, 6.753, 5.905], [3.485, 7.802, 9.857], [8.638, 3.799, 6.19], [2.546, 6.866, 8.89], [3.883, 5.871, 6.71], [1.753, 7.31, 5.992], [9.04, 9.777, 12.488], [6.774, 1.212, 11.72], [2.722, 0.731, 10.727], [9.83, 2.774, 5.689], [2.514, 5.866, 5.815], [5.71, 3.415, 8.163], [1.191, 5.922, 15.425], [1.464, 8.789, 12.609], [7.04, 8.724, 5.989], [5.277, 0.418, 11.662], [4.302, 7.113, 12.421], [8.46, 1.379, 8.171], [5.617, 3.184, 9.74], [0.544, 4.74, 11.761], [4.424, 7.41, 6.735], [7.831, 7.563, 17.482], [5.634, 8.903, 5.185], [7.19, 7.656, 11.279], [0.349, 3.186, 11.152], [9.16, 6.843, 7.528], [8.917, 5.226, 5.477], [2.799, 1.977, 9.716], [7.922, 7.35, 9.862], [3.354, 1.25, 6.666], [6.888, 8.104, 7.51], [1.418, 10.092, 19.767], [7.098, 3.296, 5.893], [4.581, 2.198, 6.154], [8.854, 0.055, 7.32], [1.712, 9.185, 14.107], [0.884, 1.351, 15.18], [1.863, 7.658, 7.612], [5.011, 5.09, 17.247], [5.801, 8.487, 10.906], [3.686, 0.499, 12.005], [8.114, 7.74, 5.242], [9.134, 1.431, 24.801], [5.428, 10.048, 17.263], [7.932, 5.013, 21.224], [6.325, 1.429, 24.851], [9.135, 4.934, 24.798], [7.867, 8.355, 21.29], [1.395, 3.18, 23.039], [3.89, 8.43, 24.802], [2.635, 8.411, 21.271], [9.156, 9.985, 19.632], [1.99, 10.318, 15.709], [10.429, 10.178, 24.428], [3.333, 3.409, 15.7], [3.719, 3.132, 20.76], [3.885, 1.436, 24.797], [3.553, 7.162, 16.247], [7.762, 1.431, 23.328], [3.576, 6.759, 19.455], [3.926, 6.679, 22.842], [5.166, 2.456, 17.54], [9.141, 8.432, 24.801], [9.022, 8.676, 17.24], [2.924, 2.812, 18.857], [3.882, 4.934, 24.802], [6.324, 4.929, 24.852], [3.92, 3.187, 22.842], [6.314, 2.399, 19.256], [5.179, 6.68, 24.428], [0.206, 8.968, 18.381], [2.514, 4.932, 23.326], [10.421, 10.133, 21.134], [9.018, 6.655, 20.704], [1.859, 6.646, 20.395], [6.645, 3.181, 23.038], [10.432, 6.68, 24.423], [8.028, 3.267, 19.121], [6.706, 0.392, 18.665], [7.688, 1.408, 21.184], [6.665, 0.518, 15.964], [9.171, 3.179, 22.844], [9.436, 3.436, 20.483], [1.258, 1.642, 19.112], [7.762, 4.931, 23.327], [3.684, 10.118, 20.506], [9.174, 10.179, 22.844], [1.075, 4.931, 24.849], [9.1, 4.968, 14.057], [7.168, 10.125, 20.468], [1.075, 1.43, 24.855], [6.331, 8.432, 24.853], [6.648, 10.18, 23.036], [5.174, 3.181, 24.426], [1.04, 7.068, 18.505], [2.584, 1.414, 21.143], [6.65, 6.682, 23.041], [5.182, 10.179, 24.426], [1.398, 10.181, 23.039], [3.925, 10.177, 22.845], [1.522, 7.214, 12.251], [9.175, 6.682, 22.841], [5.071, 4.392, 13.363], [2.517, 8.432, 23.328], [2.511, 1.431, 23.328], [2.387, 5.039, 17.66], [2.655, 4.867, 21.206], [1.401, 6.682, 23.034], [1.365, 8.603, 16.689], [10.425, 3.179, 24.428], [0.087, 8.038, 20.584], [7.767, 8.431, 23.329], [1.082, 8.429, 24.851], [5.028, 1.43, 20.553], [5.426, 9.064, 20.557], [6.808, 1.954, 13.114], [3.936, 0.081, 15.901], [8.14, 6.27, 16.492], [8.972, 0.697, 15.982], [7.92, 6.94, 18.998], [5.261, 4.062, 19.92], [0.951, 3.394, 14.372], [0.001, 1.603, 20.853], [9.083, 10.214, 14.018], [3.127, 5.138, 11.57], [9.505, 3.322, 16.104], [8.399, 4.639, 15.585], [2.014, 6.694, 16.756], [3.381, 1.278, 13.335], [5.482, 6.615, 20.35], [0.63, 0.381, 17.529], [6.373, 8.262, 17.323], [0.325, 2.335, 12.484], [0.109, 3.13, 18.881], [10.486, 5.295, 20.539], [4.99, 5.399, 12.021], [6.874, 3.859, 15.399], [5.256, 1.978, 14.763], [3.852, 3.865, 17.343], [3.881, 10.177, 18.568]]}, "structure_after_r2SCAN": {"cell_angstrom": [10.5, 10.5, 30.0], "elements": "Si O Si O O O O O O Si O O Si O O O Si O O O Si O O O Si O O O O O Si O Si Si Si Si Si Si O O O O O Si Si O O O Si O O Si O Si Si O O Si O Si O O O O Si O O O O O Si O O Hf O O O O O O O O Hf Hf O Hf O O Hf O O O O O O O O O Hf Hf Hf Hf Hf Hf Hf O Hf O O O O O Hf Hf Hf Hf O O O Hf O O O Hf O O O Hf O O O O O Hf Hf O O O O Hf O Hf O O O O O O Pm O O Pm O O O O Mo Mo O Pm O O O O O Mo O Pm Mo O", "tags": "00101001100001000111111100000101000011100011011011010110011001000110111021122122111211212121211222121211122111121121221122221122221212211212122111111111111111111111111111", "positions_angstrom": [[4.132, 8.754, 5.847], [2.688, 8.373, 5.145], [1.638, 5.737, 11.354], [7.721, 10.191, 6.208], [0.117, 9.412, 11.896], [3.812, 10.216, 6.455], [1.936, 1.716, 5.965], [4.127, 2.687, 10.146], [3.116, 9.24, 11.994], [5.612, 3.394, 6.559], [0.353, 2.418, 8.055], [10.269, 0.332, 6.561], [8.254, 7.881, 8.382], [9.5, 2.958, 10.224], [8.756, 3.938, 7.817], [3.432, 5.638, 8.265], [9.342, 2.672, 8.648], [1.601, 2.976, 10.124], [6.642, 6.3, 12.051], [6.655, 2.104, 10.335], [4.22, 8.154, 11.243], [5.674, 4.603, 10.486], [8.076, 0.185, 11.434], [1.419, 6.192, 9.808], [0.407, 1.832, 6.517], [3.043, 1.366, 8.234], [9.001, 9.326, 8.365], [4.945, 4.82, 6.135], [0.233, 7.231, 5.466], [8.215, 8.338, 12.299], [9.237, 6.753, 5.905], [3.479, 7.802, 9.849], [8.638, 3.799, 6.19], [2.546, 6.866, 8.89], [3.883, 5.871, 6.71], [1.753, 7.31, 5.992], [9.045, 9.757, 12.422], [6.706, 1.081, 11.621], [2.642, 0.674, 10.646], [9.83, 2.774, 5.689], [2.514, 5.866, 5.815], [5.71, 3.415, 8.163], [1.265, 5.046, 15.012], [1.407, 8.682, 12.566], [7.04, 8.724, 5.989], [5.179, 0.3, 11.562], [4.266, 7.072, 12.432], [8.46, 1.379, 8.171], [5.593, 3.16, 9.741], [0.49, 4.679, 11.722], [4.424, 7.41, 6.735], [7.494, 6.504, 17.069], [5.634, 8.903, 5.185], [7.179, 7.635, 11.291], [0.34, 3.13, 11.164], [9.16, 6.843, 7.528], [8.917, 5.226, 5.477], [2.768, 1.972, 9.703], [7.924, 7.362, 9.868], [3.354, 1.25, 6.666], [6.888, 8.104, 7.51], [1.095, 9.059, 19.263], [7.098, 3.296, 5.893], [4.581, 2.198, 6.154], [8.854, 0.055, 7.32], [1.552, 8.946, 14.109], [1.53, 0.915, 15.824], [1.863, 7.658, 7.612], [4.928, 4.278, 17.455], [5.781, 8.437, 10.91], [3.593, 0.422, 11.911], [8.114, 7.74, 5.242], [8.753, 0.32, 24.361], [5.366, 9.122, 16.79], [7.592, 3.898, 20.759], [5.944, 0.318, 24.411], [8.754, 3.822, 24.359], [7.37, 7.155, 20.858], [1.014, 2.069, 22.6], [3.509, 7.318, 24.362], [2.196, 7.39, 20.832], [8.743, 8.9, 19.37], [2.152, 9.525, 15.897], [10.048, 9.067, 23.988], [3.693, 2.9, 15.396], [3.291, 2.033, 20.36], [3.504, 0.325, 24.357], [3.499, 6.244, 16.041], [7.382, 0.319, 22.888], [3.171, 5.762, 19.035], [3.545, 5.568, 22.402], [4.968, 1.499, 17.284], [8.76, 7.32, 24.362], [8.726, 7.536, 16.944], [2.628, 1.839, 18.425], [3.501, 3.822, 24.363], [5.943, 3.818, 24.412], [3.539, 2.076, 22.402], [6.04, 1.306, 19.093], [4.798, 5.569, 23.988], [-0.144, 7.867, 17.958], [2.133, 3.82, 22.886], [10.166, 9.111, 20.694], [8.628, 5.576, 20.264], [1.48, 5.58, 19.981], [6.264, 2.069, 22.599], [10.051, 5.569, 23.984], [7.73, 2.137, 18.643], [6.358, -0.638, 18.382], [7.191, 0.36, 20.749], [6.673, -0.308, 15.787], [8.79, 2.068, 22.405], [9.121, 2.399, 19.993], [0.918, 0.656, 18.562], [7.381, 3.819, 22.888], [3.282, 9.039, 19.922], [8.793, 9.068, 22.404], [0.695, 3.82, 24.409], [8.136, 4.217, 13.413], [6.795, 8.982, 20.102], [0.694, 0.318, 24.415], [5.95, 7.32, 24.414], [6.268, 9.068, 22.596], [4.794, 2.069, 23.986], [0.691, 5.951, 18.072], [2.13, 0.329, 20.701], [6.269, 5.57, 22.601], [4.801, 9.067, 23.986], [1.017, 9.07, 22.6], [3.544, 9.066, 22.405], [1.486, 7.126, 12.186], [8.794, 5.57, 22.402], [5.132, 4.364, 13.389], [2.136, 7.32, 22.888], [2.13, 0.32, 22.889], [2.236, 4.046, 17.253], [2.24, 3.765, 20.768], [1.02, 5.571, 22.594], [1.32, 7.661, 16.483], [10.044, 2.068, 23.988], [-0.306, 6.967, 20.125], [7.386, 7.319, 22.889], [0.701, 7.318, 24.411], [4.524, 0.261, 20.116], [4.994, 7.961, 19.895], [6.671, 1.702, 13.069], [4.057, -0.807, 15.352], [7.876, 5.313, 16.026], [8.864, 0.513, 15.935], [7.432, 5.829, 18.563], [4.945, 2.943, 19.755], [1.416, 2.594, 14.342], [-0.389, 0.577, 20.306], [9.165, 10.296, 13.917], [3.126, 5.069, 11.586], [9.687, 2.756, 15.281], [8.191, 3.784, 15.028], [1.93, 5.785, 16.452], [3.294, 1.219, 13.241], [5.168, 5.478, 19.715], [0.029, -0.656, 17.176], [6.107, 7.282, 16.813], [0.433, 2.178, 12.426], [-0.254, 2.105, 18.303], [10.12, 4.231, 20.062], [4.995, 5.348, 12.045], [6.92, 2.607, 15.522], [5.261, 1.218, 14.694], [3.81, 3.017, 17.163], [3.371, 9.281, 17.847]]}, "notes_on_the_results": {"known_limit": "Where our DFT code holds a lanthanide's 4f shell in the core, it uses pslibrary's PAW files with an added f projector. That projector was set by agreement with VASP, so a repeat in VASP isn't wholly independent. "}, "run_times": ["melt and quench of 2 cells with the learned potential PET-MAD, 64 runs (170 atoms): 2,472 to 7,018 s each on 4 vCPUs (AMD EPYC, Intel Xeon).", "r²SCAN relaxation in our DFT code, 126 runs (170 atoms): 130 to 1,284 s each on 16 vCPUs (AMD EPYC, Intel Xeon).", "HSE06 single point in our DFT code, 4 runs (170 atoms): 498 to 1,972 s each on 16 vCPUs (AMD EPYC, Intel Xeon)."]}